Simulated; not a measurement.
{"formula": "C8H12Cl6N6O2Sn", "space_group": "P-1", "property": "Mössbauer parameters", "of": {"nucleus": "119Sn"}, "method": {"name": "r²SCAN+rVV10", "program": "dft", "known_error": "In our tests its isomer shifts missed 27 measured ones by 0.12 mm/s on average, and its splittings were typically a quarter off, and too large for tin(II)."}, "notes": ["The parameters are for atoms at rest. Velocities are for the γ ray of 23.87 keV. The splitting has the sign of eQVzz, for the excited level's tabulated quadrupole moment Q of −132 mb (Stone, IAEA, INDC(NDS)-0833, 2021).", "The isomer shift is against CaSnO₃ or SnO₂, from the density at the nucleus by a straight line that is fitted to the measured shifts of 27 sites. How well it ranks similar crystals hasn't been tested.", "Spin–orbit coupling is left out, which can move the gradients at and beside Sn. In our tests it moved some heavy elements' by next to nothing, and Bi's in Bi₂Se₃ by over half.", "The remaining notes are on the crystal's structure and ground state.", "In a crystal of molecules, the gap in r²SCAN+rVV10 was typically 35 to 45% narrower than by G₀W₀ in our tests."], "structure": {"cell": {"a": 6.862, "b": 6.942, "c": 9.144, "alpha": 100.68, "beta": 98.1, "gamma": 90.96}, "sites": [["Sn", "1a", 0, 0, 0], ["C", "2i", 0.0357, 0.664, 0.4095], ["C", "2i", 0.3309, 0.8149, 0.5616], ["C", "2i", 0.3538, 0.6043, 0.3281], ["C", "2i", 0.4459, 0.7275, 0.4619], ["O", "2i", 0.1419, 0.3715, 0.6088], ["N", "2i", 0.1326, 0.7873, 0.5343], ["N", "2i", 0.1544, 0.5805, 0.3074], ["N", "2i", 0.4548, 0.5117, 0.2265], ["H", "2i", 0.0465, 0.8461, 0.6127], ["H", "2i", 0.0795, 0.4923, 0.2129], ["H", "2i", 0.39, 0.9092, 0.6674], ["H", "2i", 0.3897, 0.419, 0.1323], ["H", "2i", 0.3958, 0.2533, 0.5173], ["H", "2i", 0.3961, 0.4694, 0.7553], ["Cl", "2i", 0.1635, 0.6906, 0.943], ["Cl", "2i", 0.1917, 0.0652, 0.2538], ["Cl", "2i", 0.2615, 0.1674, 0.9105]], "relaxed_in": "r²SCAN+rVV10", "starting_structure": "a measured one from the Crystallography Open Database"}, "values": {"sites": {"Sn": {"isomer_shift_mm_per_s": 0.65, "quadrupole_splitting_mm_per_s": -0.25, "Vzz_1e21_V_per_m2": 2.84, "asymmetry": 0.69, "Vzz_axis": "towards a neighbouring Cl"}}}, "ground_state": {"method": "r²SCAN+rVV10", "program": "dft", "energy_above_hull_meV_per_atom": 92, "magnetic_order": "none"}, "notes_on_the_results": {"notes": ["By Löwdin's projections, Sn's valence shell holds 1.05 s and 1.77 p electrons, of which the p orbital along the axis of Vzz holds 0.59 electrons, and the two across it 0.59 each on average. These counts move charge from anions to cations, so they compare only between sites with like neighbours, and to about 0.03 electron. In our tests an imbalance of under 0.2 electron followed the gradient poorly. In a few test crystals an s electron was worth about +3.6 mm/s of shift, and a p electron −0.4."]}, "run_times": {"this_property": ["r²SCAN+rVV10 single point with electric field gradients (35 atoms, 100 k-points): 21 s on 16 vCPUs (Intel Xeon).", "r²SCAN+rVV10 single point (35 atoms, 100 k-points): 26 s on 16 vCPUs (Intel Xeon).", "Together these used 13 vCPU-minutes."]}}